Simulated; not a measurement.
{"formula": "ZrOsGe", "space_group": "P-62m", "property": "electric field gradients and quadrupole couplings", "method": {"name": "r²SCAN", "program": "dft", "known_error": "These runs use's own PAW data, which differ from the ground state's."}, "notes": ["The gradients are for atoms at rest. Vzz is the tensor's principal value of largest size. A coupling is the size of eQVzz/h, for the isotope's tabulated quadrupole moment Q (Stone, IAEA, INDC(NDS)-0833, 2021). A site's number counts its element's sites in the structure's order.", "Spin–orbit coupling is left out, which can move the gradients at and beside Os. In our tests it moved some heavy elements' by next to nothing, and Bi's in Bi₂Se₃ by over half.", "We haven't compared a gradient at Os with measurement, so the known error doesn't cover it.", "The remaining notes are on the crystal's structure and ground state.", "A real form can lie above another if it is made at high pressure or temperature. DFT can also misrank two forms, as r²SCAN puts rutile above anatase, and hcp Co above bcc."], "caution": "Some of these results are doubtful; see the notes after them.", "structure": {"cell": {"a": 6.729, "c": 3.814}, "sites": [["Zr", "3f", 0.4162, 0, 0], ["Os", "3g", 0.7553, 0, 0.5], ["Ge", "1a", 0, 0, 0], ["Ge", "2d", "1/3", "2/3", 0.5]], "relaxed_in": "r²SCAN", "starting_structure": "a calculated one from the Materials Project"}, "values": {"sites": {"Zr": {"Vzz_1e21_V_per_m2": -3.46, "asymmetry": 0.33, "isotope": "91Zr", "quadrupole_coupling_size_MHz": 14.7, "highest_NQR_line_MHz": 4.33}, "Os": {"Vzz_1e21_V_per_m2": 14.2, "asymmetry": 0.24, "Vzz_axis": "along c", "isotope": "189Os", "quadrupole_coupling_size_MHz": 295, "highest_NQR_line_MHz": 149}, "Ge1": {"Vzz_1e21_V_per_m2": -5.2, "asymmetry": 0.0, "isotope": "73Ge", "quadrupole_coupling_size_MHz": 24.7, "highest_NQR_line_MHz": 4.11}, "Ge2": {"Vzz_1e21_V_per_m2": -0.73, "asymmetry": 0.0, "isotope": "73Ge", "quadrupole_coupling_size_MHz": 3.44, "highest_NQR_line_MHz": 0.573}}}, "ground_state": {"method": "r²SCAN", "program": "dft", "energy_above_hull_meV_per_atom": 21, "magnetic_order": "none"}, "notes_on_the_results": {"notes": ["By Löwdin's projections in the DFT code, Os's d orbitals hold 7.14 electrons, and dxy + dx²−y² − (dxz + dyz)/2 − dz² is −0.13, with z along the axis of Vzz. These counts move charge from anions to cations, so they compare only between sites with like neighbours, and to about 0.03 electron. A positive imbalance makes Vzz more positive, but uneven p orbitals, which aren't counted, often outweigh it.", "At Zr, Ge1 and Ge2, a coarser mesh of k-points may change the gradient by up to a quarter, or by 0.04 × 10²¹ V/m² where it is small.", "The remaining notes are on the crystal's structure and ground state.", "The crystal lies 21 meV per atom above another structure of this formula, one built by analogy with a form of ZrRuGe, in space group Ima2."]}, "run_times": {"this_property": ["r²SCAN single point with electric field gradients (9 atoms, 3,024 k-points): 2.7 min on 4 vCPUs (Intel Xeon).", "r²SCAN single point with electric field gradients on a coarser k-mesh as a check (9 atoms, 1,700 k-points): 1.7 min on 4 vCPUs (Intel Xeon).", "r²SCAN single point (9 atoms, 832 k-points): 30 s on 4 vCPUs (AMD EPYC).", "Together these used 19 vCPU-minutes."]}}